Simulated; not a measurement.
{"formula": "Nd3GaO6", "space_group": "Cmc2_1", "property": "orbital make-up of the electronic states", "method": {"name": "r²SCAN, with Löwdin's projections of the states", "program": "our DFT code", "known_error": "In our tests on 61 crystals, our DFT code and VASP agreed within 0.05 eV on a centre and 1 point on a share nine times in ten, but another choice of orbitals often changes a share by 10 to 60% of itself, and typically moves a centre by 0.1 eV, or by 0.3 for an early metal's d and 0.7 for a metal's p."}, "notes": ["Our DFT code projects the states on free atoms' orbitals, made orthogonal by Löwdin's method, and our own script averages over energy, so counts and shares are approximate.", "A shell's centre is the mean energy of the middle 80% of its filled states, over all its element's atoms, and its marks are the means around their 10% and 90% points. Its count includes its share of the bonds, so a formally empty shell has one too.", "What a shell has below the lowest energy that is counted, as in the 2s bands of N, O and F, is left out, so its count can be short.", "Energies are from the valence-band top, and states are counted down to −12 eV, or −17 for Ga 4s. A shell may have gaps between its marks, so its centre is a mean and needn't be a level. Weight in a distant band can pull a mark far out, and the centre too.", "The shares of the highest filled and the lowest empty state are means over any states that are degenerate with them. Those within 0.3 eV can differ, since a flatter band nearby can outweigh that state.", "The d shell of Nd is wide enough to take in part of the neighbours' states, so its weight in the filled states can be too high.", "The remaining notes are on the crystal's structure and ground state.", "Nd is calculated as trivalent, with its 4f electrons held in the core, so their moment and levels are left out. Its PAW file is pslibrary's, regenerated with an added f projector that was set by agreement with VASP.", "The gap in r²SCAN is usually too narrow, but the 4f levels that are left out, above all Pr's and Tb's, can really lie inside a wide gap, and make the real one narrower still."], "caution": "Some of these results are doubtful; see the notes after them.", "values": {"filled_shells": {"Nd 5d": {"electrons_per_atom": 1.2, "centre_eV": -2.05, "lower_mark_eV": -3.4, "upper_mark_eV": -0.9}, "Ga 4s": {"electrons_per_atom": 0.6, "centre_eV": -5.14, "lower_mark_eV": -11.6, "upper_mark_eV": -4.2}, "Ga 4p": {"electrons_per_atom": 0.8, "centre_eV": -2.8, "lower_mark_eV": -3.4, "upper_mark_eV": -1.5}, "O 2p": {"electrons_per_atom": 4.9, "centre_eV": -1.52, "lower_mark_eV": -3.3, "upper_mark_eV": -0.4}}, "shares_within_0.3_eV_of_the_valence_band_top_percent": {"O 2p": 94, "Nd 5d": 2, "the rest": 3}, "shares_within_0.3_eV_of_the_conduction_band_bottom_percent": {"O 2p": 13, "Nd 5d": 13, "Ga 4s": 12, "Ga 4p": 2, "the rest": 59}, "shares_of_the_highest_filled_state_percent": {"O 2p": 95, "Nd 5d": 2, "the rest": 3}, "shares_of_the_lowest_empty_state_percent": {"Ga 4s": 13, "O 2p": 10, "Nd 5d": 6, "Ga 4p": 1, "the rest": 70}}, "structure": {"cell": {"a": 9.224, "b": 11.56, "c": 5.605}, "sites": [["Nd", "4a", 0, 0.1041, 0], ["Nd", "8b", 0.1927, 0.3938, 0.0438], ["Ga", "4a", 0, 0.3081, 0.5778], ["O", "4a", 0, 0.285, 0.2524], ["O", "4a", 0, 0.4577, 0.7074], ["O", "8b", 0.1537, 0.2398, 0.7441], ["O", "8b", 0.1594, 0.0131, 0.2738]], "relaxed_in": "r²SCAN", "starting_structure": "a measured one from the Crystallography Open Database"}, "ground_state": {"method": "r²SCAN", "program": "our DFT code", "energy_above_hull_meV_per_atom": 0, "magnetic_order_without_4f_moments": "none"}, "notes_on_the_results": {"notes": ["The rest of the states lies in shells that aren't named, such as most elements' outer s, or in no orbital, as between the atoms. At the conduction-band bottom it is so large that the named shells are a poor description. Most metals' empty p shells aren't projected on, so their neighbours' counts and shares take in part of that weight."]}, "run_times": {"this_property": ["Our DFT code, r²SCAN single point with density of states (20 atoms, 80 k-points, 640-point k-mesh for the density of states): 58 s on 16 vCPUs (AMD EPYC)."]}}